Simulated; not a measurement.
{"formula": "CuAlTe2", "space_group": "I-42d", "property": "point defect", "of": {"defect": "interstitial H"}, "method": {"name": "r²SCAN+rVV10 supercell at one k-point, searched from several starting structures in PBEsol, corrected for its size, and set against HSE06's band edges", "program": "VASP 6.6.1, with our DFT code for the band edges and the permittivity, and pydefect 0.10.1 for the correction", "known_error": "This sort of defect wasn't checked systematically, but donors' levels deeper than 0.1 eV were 0.4 eV from measured ones on average, and anion vacancies' 0.6 eV; formation energies were 0.5 eV off for Schottky and Frenkel pairs, nearly all in halides, and a like calculation of neutral oxygen vacancies was 0.8 eV off."}, "notes": ["Charges from +1 to −3 were calculated, in a supercell of 48 atoms whose images lie 11.2 Å apart. There, at one mean-value k-point, away from Γ, VASP relaxed 15 defect structures with PBEsol, and then, with r²SCAN+rVV10, the best at each charge that the defect held. A relaxation stops, often at its first step in the second functional, once it is predicted to gain under 4 meV more in the first or 8 meV in the second, and that gain is counted. One that runs out of steps may have up to 50 meV left. The size correction (after Kumagai and Oba) uses a static permittivity of 9.9 to 10.3 by axis.", "Only its likeliest places were calculated, so a lower one may have been missed. Only the nearest neighbours are listed, so longer bonds may be left out.", "The remaining notes are on the crystal's structure and ground state.", "r²SCAN+rVV10 puts Cu's and Ag's filled d levels too high, so such a compound's gap is typically 0.6 to 1.1 eV too narrow, and can close.", "With spin–orbit coupling a gap in r²SCAN+rVV10 is usually too narrow, so it needn't be nearer the real one than the gap without."], "caution": "Some of these results are doubtful; see the notes after them.", "values": {"stable_charges": null, "transition_levels": null, "formation_energy_with_fermi_level_at_valence_band_top_eV": null, "formation_energy_with_fermi_level_in_mid_gap_eV": null}, "structure": {"cell": {"a": 6.014, "c": 11.955}, "sites": [["Cu", "4a", 0, 0, 0], ["Al", "4b", 0, 0, 0.5], ["Te", "8d", 0.2408, 0.25, 0.125]], "relaxed_in": "r²SCAN+rVV10", "starting_structure": "a calculated one from the Materials Project"}, "ground_state": {"method": "r²SCAN+rVV10", "program": "our DFT code", "energy_above_hull_meV_per_atom": 0, "magnetic_order": "none"}, "notes_on_the_results": {"notes": ["The band edges are HSE06's, by our DFT code, 2.3 eV apart. Aligned by the mean electrostatic potential, HSE06's valence-band top lies 0.48 eV below r²SCAN+rVV10's, and its conduction-band bottom 0.07 eV above r²SCAN+rVV10's, whose gap is 1.71 eV with the supercell's settings. These values leave out spin–orbit coupling, which narrows the ground state's gap by 0.16 eV. Unless it is said below, a deep level stays put while those edges move, so its depth changes by that edge's shift.", "The defect's levels aren't settled, since at a charge of −3 the whole cell rearranged. Started from the same rearrangement, the perfect supercell gains nothing that matters in PBEsol, so the rearrangement is the defect's own, and reaches too far for this cell.", "The study goes on without counting those runs of the defect, so none of the numbers below is settled. As the Fermi level rises through the gap, the defect's charge goes from +1 to −1. (+1/−1) lies 0.50 eV above the valence-band top and 1.76 eV below the conduction-band bottom. It takes more than one electron at once (negative U), and there the charge 0 lies 0.25 eV higher. A missing state could only deepen the donor level.", "At a charge of +1, it has 1 Cu at 1.58 Å and 1 Te at 1.82 Å. At a charge of −1, it has 2 Al at 1.76 Å.", "Formation energy, not settled: 1.27 eV with the Fermi level in mid-gap (1.39 eV at the valence-band top and 0.14 eV at the conduction-band bottom), under the conditions of growth that favour the defect most, with a chemical potential, counted from the element at 0 K, of −0.71 eV for H, in equilibrium with H₂ gas at 1000 K and 1 bar. From H₂ gas at 1000 K and 1 bar, whatever else that would form, H⁺ costs 1.39 eV with the Fermi level at the valence-band top.", "At a charge of +1 the defect can capture an electron from the conduction-band bottom, which frees 1.51 eV. Its luminescence isn't settled, since its levels aren't, so these numbers are only for information. The atoms then rearrange, by 8.6 amu^½ Å in mass-weighted distance, and give 1.14 eV to phonons, so the emission peaks at 0.37 eV. Of that relaxation, 0.03 eV is the correction for the cell's size, mostly for the ions' polarisation beyond it. The motion and its forces are only those within the cell. An atom moves by 1.5 Å or more, so that distance is too long if a like site lies nearer. By the forces that set off that motion, the phonons' mean energy is 60 meV, and so the Huang–Rhys factor is 19. That makes the band 0.61 eV wide at half its height in the cold, and 0.68 eV at 300 K. The two states' parabolas cross 0.03 eV up, which is the classical barrier to capture without light. Any error in HSE06's gap passes into these energies. This capture is at the level (+1/0), 0.76 eV above the valence-band top and 1.51 eV below the conduction-band bottom. That isn't among the levels above, since the state at a charge of 0 misses being stable by 0.25 eV where it comes nearest. In that state, with one unpaired electron and 35% of the atoms' spin on one Cu, it has 1 Cu at 1.66 Å and 1 Al at 1.92 Å.", "At a charge of −3 at least one starting structure didn't settle, or rearranged the whole cell, and is left out.", "These further numbers aren't settled. Another state at a charge of −3 isn't counted, since the whole cell rearranged. If it is counted, then by r²SCAN+rVV10's own states, at +1, 0, −1, −2 and −3, (−1/−3) lies 0.02 eV below the conduction-band bottom."]}, "run_times": {"this_property": ["Our DFT code, r²SCAN single point, 2 runs (8 atoms): 8 s (75 k-points) and 12 s (200 k-points) on 4 vCPUs (AMD EPYC).", "Our DFT code, r²SCAN single point with band energies, 3 runs (8 atoms): from 6 s (5×5×5 k-mesh, bands at 4 k-points) to 10 s (75 k-points, bands at 49 k-points) on 4 vCPUs (AMD EPYC), summing to 23 s.", "Our DFT code, HSE06 single point with band energies (8 atoms, 75 k-points, bands at 4 k-points): 73 s on 16 vCPUs (AMD EPYC).", "Our DFT code, r²SCAN DFPT Γ-point phonons, permittivity and Born charges with their ground state (8 atoms, 75 k-points, 7×7×7 k-mesh for the density and further k-points of its own for the field's response): 46 s on 16 vCPUs (AMD EPYC).", "pydefect, finite-size charge corrections, 19 runs: 2 to 4 s each on 4 vCPUs (AMD EPYC), summing to 46 s.", "Its runs, timed or not, include those on the perfect crystal, and any on an element, but not those behind its hull of competing phases."]}}